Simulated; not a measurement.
{"formula": "LiNiPdO4", "space_group": "Imma", "property": "electric field gradients and quadrupole couplings", "method": {"name": "r²SCAN+U (U = 2.4 eV on Ni)", "program": "our DFT code", "known_error": "In our tests on 74 crystals, none a known magnet or with a U, 83 quadrupole couplings lay typically 10% from the measured ones, but small ones can be far off, and in four salts with nearly degenerate d orbitals Fe's Mössbauer splittings were mostly 1.6 to 3 times too large."}, "notes": ["The gradients are for atoms at rest. Vzz is the tensor's principal value of largest size. A coupling is the size of eQVzz/h, for the isotope's tabulated quadrupole moment Q (Stone, IAEA, INDC(NDS)-0833, 2021). A site's number counts its element's sites in the structure's order.", "The gradient at Ni is less sure than the known error says. In our repeats of gradients over 0.3 × 10²¹ V/m² that passed our other checks, our DFT code's and VASP's sizes differed by over a quarter at 17 of 48 sites of Ni and 12 of 44 of Ir, against 4% of all others.", "The gradients are those of the magnetic state, whose order, uneven filling of the orbitals or slight distortion can give a site a gradient or an asymmetry that the structure's symmetry forbids. Where it makes a site's atoms differ, the largest is given. An NQR line leaves out the hyperfine field of that order, which would split it.", "The remaining notes are on the crystal's structure and ground state.", "In our tests on oxides, the gap in r²SCAN with a U missed measured ones by 0.5 eV on average, and was about as often too wide as too narrow.", "r²SCAN+U can choose the wrong magnetic order, or give one to a crystal that really has none."], "caution": "Some of these results are doubtful; see the notes after them.", "values": {"sites": {"Li": {"Vzz_1e21_V_per_m2": 0.033, "asymmetry": 0.92, "Vzz_axis": "along b", "isotope": "7Li", "quadrupole_coupling_size_MHz": 0.032, "highest_NQR_line_MHz": 0.018}, "Ni": {"Vzz_1e21_V_per_m2": -6.17, "asymmetry": 0.26, "isotope": "61Ni", "quadrupole_coupling_size_MHz": 24.2, "highest_NQR_line_MHz": 12.2}, "Pd": {"Vzz_1e21_V_per_m2": null}, "O1": {"Vzz_1e21_V_per_m2": 4.6, "asymmetry": 0.89, "isotope": "17O", "quadrupole_coupling_size_MHz": 2.84, "highest_NQR_line_MHz": 0.766}, "O2": {"Vzz_1e21_V_per_m2": -9.67, "asymmetry": 0.47, "isotope": "17O", "quadrupole_coupling_size_MHz": 5.99, "highest_NQR_line_MHz": 1.73}}}, "structure": {"cell": {"a": 5.638, "b": 5.969, "c": 8.535}, "sites": [["Li", "4e", 0, 0.25, 0.6391], ["Ni", "4c", 0.25, 0.25, 0.25], ["Pd", "4a", 0, 0, 0], ["O", "8h", 0, 0.0366, 0.2326], ["O", "8i", 0.2349, 0.25, 0.0042]], "relaxed_in": "r²SCAN+U (U = 2.4 eV on Ni)", "starting_structure": "a calculated one from the Alexandria database"}, "ground_state": {"method": "r²SCAN+U", "program": "our DFT code", "energy_above_hull_meV_per_atom": 0, "magnetic_order": "ferromagnetic", "kind_of_order_is_decided_in_this_method": false}, "notes_on_the_results": {"notes": ["In 10²¹ V/m², Vzz comes out as −1.17 (asymmetry 0.77) at Pd. That isn't given as a value, since it's what is left of large parts that cancel, on which our codes have disagreed.", "Where the asymmetry is near 1, Vzz's sign and axis say little.", "The remaining notes are on the crystal's structure and ground state.", "The magnetic order is undecided, since the lowest states are too close to rank with confidence.", "The gap depends on the order: in r²SCAN+U and on the same k-points, another state, with opposed spins and no net moment, has a gap that is 0.24 eV wider.", "The electrons with a U may settle in several states, and this is the lowest that a search found in this cell."]}, "run_times": {"this_property": ["Our DFT code, r²SCAN+U single point with electric field gradients (14 atoms, 384 k-points, spin-polarised): 29 s on 16 vCPUs (Intel Xeon)."]}}